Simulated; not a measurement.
{"film": "MoSi2", "face": "tetragonal MoSi₂(112)", "precursor": "Mo(C6H6)2", "co_reactants": ["SiCl4", "H2"], "abbreviations": {"C6H6": "benzene, C6H6"}, "about": "A calculated cycle of thermal atomic layer deposition (ALD), in growth on one face of the film itself, so it says nothing of nucleation on another material. Its values are calculated, and use a measurement only where they say so. The precursor and the process may never have been tried, and volatility wasn't calculated. * marks an adsorbed species, (g) a gas and (s) a solid. Formulas show which atoms are joined, and no multiple bonds.", "caveat": "In rev-vdW-DF2's tests of this slab with Cl, CO and an adatom, a finer k-mesh than the energies' moved an energy of adsorption by up to 0.02 eV (1.8%), a wider cell (where the site was the same) by 0.03 eV (2.3%), and more held layers by 0.09 eV (7.4%), where the percentages are of those energies' mean size. Its outer atoms shift off their symmetric places, in patterns that lie within 0.02 eV a cell of one another. The film is taken to be this form of the crystal, though it may grow in another, or be amorphous.", "series": ["Thermal ALD on tetragonal MoSi₂(112) with SiCl4 and then H2, in which the metal's precursor changes", "Thermal ALD on tetragonal MoSi₂(112) from Mo(C6H6)2, in which the co-reactant changes", "Thermal ALD from Mo(C6H6)2 and SiCl4 and then H2, in which the film or its face changes"], "conditions": "Mo(C6H6)2 at 10 Pa for 2 s, then SiCl4 at 100 Pa for 10 s, then H2 at 100 Pa for 10 s, each followed by 5 s in vacuum.", "method": {"slab": "The slab was cut from the crystal at rev-vdW-DF2's lattice (a = 3.215, c = 7.867 Å), and is 8.3 Å thick, with its lowest 57% of atoms held and Si outermost. In rev-vdW-DF2 it had the lowest surface energy of 19 endings of 9 low-index faces that aren't polar, each in its smallest cell, at chemical potentials midway between those of the film's equilibria with its two neighbouring solids.", "dft": "Plane-wave PAW DFT in our DFT code. Each adsorbed fragment and each step was calculated alone on a slab about 11 to 14 Å wide. Learned potentials proposed poses and paths, and rev-vdW-DF2 gave the structures and the adsorbates' harmonic vibrations. r²SCAN+rVV10, optB88-vdW and RPBE are single points on those. optB88-vdW is close kin to rev-vdW-DF2, so their agreement shows little. RPBE has no dispersion, and can leave a molecule unbound on those structures, which acts as a false barrier to its landing, so its kinetics means little for bulky precursors.", "network": "The steps were listed by rule: the loss of each ligand, the scissions of small fragments, chosen transfers of H and of ligands, and the ways to volatile products. A step outside that list may be faster. A metal complex or silane that any of our cycles doses is taken only in the pose in which it lands, even where a step makes it on the face. Some have a form that is lower by 0.2 to about 2 eV, so such a step can be far too slow. A larger ligand breaks down only by the one or two routes that a rough search with the learned potential PET-MAD found easiest, and takes H in one order. That choice matters: for one Ru precursor, adding other cycles' carbon fragments cut the growth 7 to 600 times, and the precursor's own deposition thousands of times.", "rates": "Harmonic transition-state theory, on the adsorbates' own modes less a saddle's lowest, with those under 50 cm⁻¹ raised to that, and ideal gases with their full entropy. There's no tunnelling, and equivalent paths count once. Diffusion and a molecule's landing in its adsorbed state are assumed to have no barrier. An atom joins or leaves a solid, with no barrier, as a bare adatom. On a flat face a lone one usually lies well above the solid, so the last ligand may leave more easily at a real step or island. A metal atom can also do so with one of the face's O, as at a kink, and in a further run with one halogen. Either can give etching, which may or may not be real. Where DFT's layers of a compound film's own elements, or of Al or Zn, gather into islands, atoms also pass straight between those and the solids, which can speed etching as well as growth, though a step's values are a lone adatom's. Other atoms first have to leave theirs.", "simulation": "Our own mean-field rate equations, with 15 sites a nm² and nothing fitted to measurements, ran from the clean face for up to 100 cycles. Residues can go on building up for thousands, so even a growth that isn't marked as still changing may later fall, or stop. By-products never return, one with a metal, Si or B but no C or H leaves no faster than its vapour pressure in that functional allows (where it isn't also a reactant, and the calculated solids and 100 Pa of O2 can make it up; RPBE's is often many powers of ten above the others', and can give false etching), and the face keeps its structure. In a cycle, residues stay on top and block the face, and a solid that their chemical potentials favour is only noted. The precursor was also run by itself, on the steps that all its cycles on this face share, and once more with its metal's carbides, nitrides, oxides and phosphides free to grow and one atomic layer of the film within reach. Any carbon of its own can also become graphite, with no barrier, in a third such run, and in no other. In those three its own O, and its N except on a nitride, are crowded as its other fragments are. No other solid has a surface of its own, so the model can miss the growth of an oxide that ends a real window. The cycles ended sooner only where they repeated exactly, or were very slow to integrate. Any others are marked as still changing if their deposit varied by over 5% plus 0.005 atoms a nm² in the last 30, unless they swing. A swing's mean can depend on the time steps. The metal and each calculated compound of the film's two elements can grow, with no barrier to nucleation or to mixing, though a bare metal atom reaches a compound only through its pure solid, and one atomic layer of the earlier film can react in each cycle, or in the whole of a reactant's run by itself. Many windows rest on that depth. Si or B that nothing takes up stays adsorbed, so its dose limits itself by assumption. Bare foreign adatoms that are under 1e-20 a site name no solid, unless the face also holds islands of them, or bare carbon chains.", "crowding": "A fragment's binding weakens as in DFT's layers of it, or of one with the same two or more atoms other than H, and steeply beyond the densest, which a small cell can make too sharp for a large ligand. Any other, and NH3, is raised by the layer's spreading pressure times its van der Waals footprint, and if it's volatile by at most its binding. Any attraction in DFT's layers is left out, unless single atoms gather into islands. A gas with a calculated vapour pressure counts as volatile above 1e-4 Pa, a sharp switch that can itself start or stop the growth. Only this cycle's own layers lend their curves, so another cycle on this face may crowd the same fragment differently. A molecule that may lie on top of the layer takes almost no room, so one that evaporates slowly can pile up past a layer. A metal complex's saddle is raised as its reactants are, and any other by the mean of its two sides. There are no hydrogen bonds between unlike species, so NH3 and H2O are hindered too much. In 5678 of our rev-vdW-DF2 calculations of a fragment or a saddle in a layer of another, made after this rule was chosen, the mean rise was 0.52 eV, and 0.80 eV by this rule, whose mean error was 0.50 eV (77% of the rises' mean size). 40% of those layers were of O, CO, Cl or F, and 75% on pure metals. A full layer can jam, since a step's products need their whole size in it, which can give a false lack of growth. Growth can be very sensitive to those sizes: making one residue 7% smaller cut one cycle's a hundredfold, and giving fragments that differ only in H their own sizes, in place of one, moved some onsets by over 200 K, in several functionals alike. The model also assumes that H crowds only H, that bare metal atoms crowd only each other, that a co-reactant's own O, N, halogen, Si, B, Al or Zn species crowd only each other (but for O beside a halide or oxide precursor), and that all the rest crowd each other. In DFT's layers those groups do crowd each other. The assumption stands in for a real layer's defects and for reactions on top of it, so the groups' amounts can add up to more than a real face holds. One further run has a single group. Where a layer was calculated in two cells, and its lone fragment binds more strongly in the wider one than in the narrower, that gain is left out, as is any smaller repulsion."}, "checks_against_measurements": ["This model missed our pass mark against published processes (70% of each outcome right, and temperatures within 50 K, better than guessing their median and 75% in order). So did an earlier version, whose cases guided its changes. It ran at its own doses, on flat faces, and is fitted to no case, but wasn't built blind to any. Growth counted, self-limited or not, at any temperature that the paper tried, unless one foreign solid stayed favoured. The figures are rev-vdW-DF2's. Its new cases are too few for a pass. Of 6 processes that grew the metal, it grew it in 3, but all of those are just old cases with one more dose. In 6 that grew an oxide or a nitride, it grew no metal, but nothing else either. For 7 precursors, its temperatures of decomposition were a mean 219 K from the published ones (42% of the absolute temperature; +162 K with its sign), or 120 K (23%; +40 K) if their carbon can become graphite, against 85 K for guessing their median. Many of the published ones are only upper bounds, and one is disputed. On the old cases, which are no test of the changes, it grew the metal in 19 of the 24 that did (RPBE in 4, and rev-vdW-DF2 in 2 if every adsorbate crowds every other), and wrongly in 3 of the 11 that didn't. It was off by 78 K (16%; +58 K) in 18 lowest reported temperatures of growth, against 47 K for guessing, and by 267 K (50%; +255 K) in 8 of decomposition, or 126 K (24%; +37 K) with graphite, against 86 K. Temperatures outside 50 to 650 °C count as those ends, and without graphite 9 of the 15 precursors didn't decompose below 650 °C. Most of the processes that grew the metal burn the ligands of Ru, Rh or Ir, and none confirms the model's growth from a chloride, or of a silicide or an aluminide.", "Against the tabulated enthalpies of 26 whole reactions of 12 precursors (halides, carbonyls and RuO₄), for each molecule of precursor, the mean absolute error was 1.57 eV (47% of the mean size) in rev-vdW-DF2, 1.59 (47%) in r²SCAN+rVV10, 1.94 (57%) in optB88-vdW and 1.76 (52%) in RPBE. Every one was too far uphill in every method, so the methods' spread doesn't show this error. VASP repeated three of them in all but RPBE, and was a further 0.05 to 0.36 eV uphill (2% to 13% of the error). In rev-vdW-DF2, 93 differences between them of over 0.3 eV (5.1 on average) were 15% off, and 95% had the right sign. So rev-vdW-DF2 missed our pass mark (0.5 eV and 15%). For 3 that burn two precursors' ligands, the mean absolute error was 5.53 eV (8.9% of the mean size) in rev-vdW-DF2, 4.46 (7.1%) in r²SCAN+rVV10, 5.67 (9.1%) in optB88-vdW and 4.88 (7.8%) in RPBE. So rev-vdW-DF2 missed our pass mark (the same).", "Against 15 barriers of small molecules on Ru, Rh, Ir and NiAl, derived from measurements (three are those of functionals that match molecular beams, one of them RPBE), the mean absolute error was 0.41 eV (46% of the mean size) in rev-vdW-DF2, 0.50 (55%) in r²SCAN+rVV10, 0.35 (39%) in optB88-vdW and 0.16 (18%) in RPBE. On average rev-vdW-DF2 put the 7 from the gas 0.56 eV (77%) too low, the 5 splittings on the surface 0.29 eV (31%) too low and the 3 recombinations 0.28 eV (22%) too high. In rev-vdW-DF2, 29 differences between them of over 0.2 eV (0.87 on average) were 58% off, and 86% had the right sign. So rev-vdW-DF2 missed our pass mark (0.2 eV and 25%, with differences under 50% off and 85% right in sign). RPBE met it. Trends between faces are barely tested. No measured case had a halogen, a precursor or a large ligand, or was on Mo or a silicide.", "Against 9 binding energies of H, O and small molecules on Ru, Rh and Ir, derived from measurements, the mean absolute error was 0.33 eV (29% of the mean size) in rev-vdW-DF2, 0.49 (43%) in r²SCAN+rVV10, 0.33 (29%) in optB88-vdW and 0.29 (25%) in RPBE. In rev-vdW-DF2, all of them were too strong. RPBE's error is mostly that of NH₃ and two alkanes, which it binds too weakly or not at all. In rev-vdW-DF2, 7 differences between them of over 0.2 eV (0.61 on average) were 25% off, and 100% had the right sign. So rev-vdW-DF2 missed our pass mark (0.2 eV and 25%, with differences under 50% off and 85% right in sign). Trends between faces are barely tested. No measured case had a halogen, a precursor or a large ligand, or was on Mo or a compound."], "this_network": {"fragments": 65, "steps": {"with a saddle": 75, "with no saddle on their lowest proposed path": 3, "with an estimated top": 3, "dropped, since a fragment of theirs falls apart by itself": 1}, "layers": 13}, "how_steps_are_given": "Each functional's list is the reaction energy and the barrier (electronic, in eV), and log10 of the rate constant per second at 200, 300 and 400 °C. All are for the bare face, and count from reactants that lie apart, so crowding changes them. A rate is the constant times each reactant's coverage, and a landing's is for one site at its dose's pressure. The bonds and the prefactor are rev-vdW-DF2's, and the prefactor goes with the electronic barrier at 300 °C. The lists of fastest steps rank only scissions, chosen transfers and desorption, and not additions or most other reverse steps, which may be faster.", "cycle": {"simulation": "rev-vdW-DF2's at 450 °C", "outcome": "self-limited growth, with solid MoC favoured", "its last cycle's balance for each Mo atom, to two figures, without traces but with side reactions, which an endless supply of gas can make huge": "Mo(C6H6)2(g) + 1.7 SiCl4(g) + 3.4 H2(g) → 0.042 Mo5Si3(s) + 0.79 MoSi2(s) + 2 C6H6(g) + 6.8 HCl(g)", "route": "One closed route along that cycle's net flows, for one unit of MoSi2. Others run beside it, so its net reaction needn't be the balance.", "net": {"reaction": "Mo(C6H6)2(g) + 2 SiCl4(g) + 4 H2(g) → MoSi2(s) + 2 C6H6(g) + 8 HCl(g)", "electronic energy, and free energy at 200, 300 and 400 °C with each gas at 1 bar, in eV": {"rev-vdW-DF2": [3.03, 0.72, 0.24, -0.24], "r²SCAN+rVV10": [3.35, 1.05, 0.56, 0.08], "optB88-vdW": [3.56, 1.26, 0.78, 0.3], "RPBE": [2.27, -0.03, -0.52, -1.0]}, "agreement": "The functionals disagree on the sign at 300 °C, where they differ by up to 1.30 eV, or 248% of its mean size.", "by_other_methods": {"about": "Enthalpy at 298 K, partly from measurement. The gases and the solid's free atoms are in each method, in Gaussians, with rev-vdW-DF2's vibrations. The atoms condense by their elements' measured enthalpies of sublimation (CRC Handbook, 2000), and a compound forms from its elements in rev-vdW-DF2. It has no spin–orbit coupling, whose lowering of a heavy atom would put deposition further downhill. No rate or simulation uses it. Against the tabulated enthalpies of 12 reductions of gaseous halides and oxides by H₂, the mean absolute error was 0.46 eV (20% of the mean size) in ωB97M-V, 0.55 (23%) in ωB97M(2) and 0.35 (15%) in CCSD(T). So ωB97M-V missed our pass mark (0.5 eV and 15%). On the 26 reactions by which the slabs' methods were checked, the mean absolute error was 0.72 eV (21% of the mean size) in ωB97M-V, 0.85 (25%) in ωB97M(2) and 0.32 (9.4%) in CCSD(T). On the 3 that burn ligands, the mean absolute error was 1.68 eV (2.7% of the mean size) in ωB97M-V, 1.68 (2.7%) in ωB97M(2) and 0.32 (2.1%) in CCSD(T) (on the 1 that gave a value). No scored case had Rh or Ir.", "enthalpy_at_25_°C_eV": {"CCSD(T)": 2.65, "ωB97M-V": 2.54, "ωB97M(2)": 3.2}}}, "doses": [{"dose": "Mo(C6H6)2", "sum": "2/7 Mo5Si3(s) + Mo(C6H6)2(g) → 3/7 MoSi2(s) + 2 Mo(cyclo[CCHCHCHCHCH])* + H2(g)", "steps": [{"step": "Mo(C6H6)2(g) → Mo(C6H6)2*", "rev-vdW-DF2": [-1.04, 0.0, 3.7, 3.7, 3.6], "r²SCAN+rVV10": [-1.11, 0.0, 3.7, 3.7, 3.6], "optB88-vdW": [-1.15, 0.0, 3.7, 3.7, 3.6], "RPBE": [0.18, 0.18, -3.2, -2.6, -2.1]}, {"step": "Mo(C6H6)2* → Mo(cyclo[CCHCHCHCHCH])(C6H6)* + H*", "note": "Its lowest proposed path had no saddle. Any further barrier is the height of a pose on that path over the lowest one.", "rev-vdW-DF2": [-1.95, 0.56, 7.8, 8.7, 9.3], "r²SCAN+rVV10": [-2.23, 0.47, 8.8, 9.5, 10.0], "optB88-vdW": [-2.04, 0.62, 7.2, 8.2, 8.8], "RPBE": [-1.79, 0.61, 7.3, 8.3, 8.9], "log10_prefactor": 13.6}, {"step": "Mo(cyclo[CCHCHCHCHCH])(C6H6)* → Mo(C6H6)* + cyclo[CCHCHCHCHCH]*", "note": "Its top isn't a converged saddle, but is held where a learned potential's was.", "rev-vdW-DF2": [-1.55, 5.4, 6.7, 7.6], "r²SCAN+rVV10": [-1.63, 0.77, 4.5, 5.9, 6.9], "optB88-vdW": [-1.39, 0.67, 5.6, 6.9, 7.7], "RPBE": [-1.75, 0.64, 5.9, 7.1, 7.9], "log10_prefactor": 12.7}, {"step": "Mo(C6H6)* → Mo(cyclo[CCHCHCHCHCH])* + H*", "rev-vdW-DF2": [-0.16, 1.92, -5.6, -2.3, 0.0], "r²SCAN+rVV10": [-0.24, 2.02, -6.7, -3.2, -0.8], "optB88-vdW": [-0.17, 1.93, -5.7, -2.4, -0.1], "RPBE": [-0.12, 1.96, -6.0, -2.7, -0.3], "bonds_at_the_saddle": "C–H 1.84 Å", "log10_prefactor": 14.6}, {"step": "2 H* → H2*", "rev-vdW-DF2": [0.98, 1.68, -3.9, -0.9, 1.2], "r²SCAN+rVV10": [1.19, 1.86, -5.8, -2.5, -0.1], "optB88-vdW": [1.0, 1.76, -4.7, -1.6, 0.6], "RPBE": [0.97, 1.75, -4.6, -1.5, 0.7], "bonds_at_the_saddle": "H–H 0.95 Å", "log10_prefactor": 13.8}, {"step": "H2* → H2(g)", "rev-vdW-DF2": [0.06, 0.06, 11.5, 11.4, 11.4], "r²SCAN+rVV10": [0.06, 0.06, 11.5, 11.5, 11.4], "optB88-vdW": [0.08, 0.08, 11.3, 11.3, 11.2], "RPBE": [-0.02, 0.0, 12.3, 12.1, 12.0], "log10_prefactor": 12.0}, {"step": "Mo* + cyclo[CCHCHCHCHCH]* → Mo(cyclo[CCHCHCHCHCH])*", "note": "Its top is the highest of several saddles.", "rev-vdW-DF2": [-1.58, 0.19, 10.3, 10.6, 10.8], "r²SCAN+rVV10": [-1.67, 0.23, 9.9, 10.2, 10.5], "optB88-vdW": [-1.35, 0.27, 9.4, 9.8, 10.1], "RPBE": [-0.93, 0.77, 4.0, 5.4, 6.4], "bonds_at_the_saddle": "Mo–C 2.37 Å", "log10_prefactor": 12.2}, {"step": "1/7 Mo5Si3(s) + Si* → 5/7 MoSi2(s)", "times": "2", "reaction_energy_eV": {"rev-vdW-DF2": -0.59, "optB88-vdW": -0.53, "RPBE": -0.58}}, {"step": "1/2 MoSi2(s) → 1/2 Mo(s) + Si*", "times": "2", "reaction_energy_eV": {"rev-vdW-DF2": 0.72, "r²SCAN+rVV10": 0.85, "optB88-vdW": 0.66, "RPBE": 0.72}}, {"step": "Mo(s) → Mo*", "reaction_energy_eV": {"rev-vdW-DF2": 0.7, "r²SCAN+rVV10": 0.64, "optB88-vdW": 0.71, "RPBE": 0.48}}]}, {"dose": "SiCl4", "sum": "2/7 Mo5Si3(s) + 2 SiCl4(g) → 10/7 MoSi2(s) + 8 Cl*", "steps": [{"step": "SiCl4(g) → SiCl4*", "times": "2", "rev-vdW-DF2": [-0.41, 0.0, 4.8, 4.8, 4.7], "r²SCAN+rVV10": [-0.42, 0.0, 4.8, 4.8, 4.7], "optB88-vdW": [-0.52, 0.0, 4.8, 4.8, 4.7], "RPBE": [0.23, 0.23, -0.9, -0.3, 0.2]}, {"step": "SiCl4* → SiCl3* + Cl*", "times": "2", "rev-vdW-DF2": [-1.45, 4.0, 5.5, 6.5], "r²SCAN+rVV10": [-1.54, 0.95, 2.5, 4.3, 5.5], "optB88-vdW": [-1.46, 0.87, 3.4, 5.0, 6.1], "RPBE": [-1.36, 1.13, 0.7, 2.7, 4.2], "bonds_at_the_saddle": "Si–Cl 2.16 Å", "log10_prefactor": 12.7}, {"step": "SiCl3* → SiCl2* + Cl*", "times": "2", "rev-vdW-DF2": [-0.32, 0.23, 10.1, 10.5, 10.8], "r²SCAN+rVV10": [-0.35, 0.3, 9.3, 9.8, 10.2], "optB88-vdW": [-0.26, 0.34, 8.8, 9.5, 9.9], "RPBE": [-0.12, 0.61, 6.0, 7.1, 7.9], "bonds_at_the_saddle": "Cl–Si 2.62 Å", "log10_prefactor": 12.5}, {"step": "SiCl2* → SiCl* + Cl*", "times": "2", "rev-vdW-DF2": [-0.26, 0.29, 9.4, 10.0, 10.4], "r²SCAN+rVV10": [-0.31, 0.37, 8.6, 9.3, 9.8], "optB88-vdW": [-0.18, 0.32, 9.1, 9.7, 10.1], "RPBE": [-0.37, 0.32, 9.2, 9.8, 10.2], "bonds_at_the_saddle": "Cl–Si 2.32 Å", "log10_prefactor": 12.6}, {"step": "SiCl* → Cl* + Si*", "times": "2", "rev-vdW-DF2": [-0.59, 0.3, 9.5, 10.1, 10.4], "r²SCAN+rVV10": [-0.56, 0.52, 7.2, 8.1, 8.8], "optB88-vdW": [-0.61, 0.23, 10.3, 10.7, 11.0], "RPBE": [-0.62, 0.35, 9.0, 9.6, 10.1], "bonds_at_the_saddle": "Si–Cl 2.22 Å", "log10_prefactor": 12.7}, {"step": "1/7 Mo5Si3(s) + Si* → 5/7 MoSi2(s)", "times": "2", "values": "as above"}]}, {"dose": "H2", "sum": "6/7 MoSi2(s) + 2 Mo(cyclo[CCHCHCHCHCH])* + 5 H2(g) + 8 Cl* → 4/7 Mo5Si3(s) + 2 C6H6(g) + 8 HCl(g)", "steps": [{"step": "Mo(cyclo[CCHCHCHCHCH])* → Mo* + cyclo[CCHCHCHCHCH]*", "times": "2", "note": "Its top is the highest of several saddles.", "rev-vdW-DF2": [1.58, 1.76, -4.9, -1.6, 0.7], "r²SCAN+rVV10": [1.67, 1.9, -6.3, -2.8, -0.4], "optB88-vdW": [1.35, 1.62, -3.4, -0.4, 1.7], "RPBE": [0.93, 1.71, -4.3, -1.2, 1.1], "bonds_at_the_saddle": "Mo–C 2.37 Å", "log10_prefactor": 13.9}, {"step": "H2(g) → H2*", "times": "5", "rev-vdW-DF2": [-0.06, 0.0, 5.8, 5.7, 5.7], "r²SCAN+rVV10": [-0.06, 0.0, 5.8, 5.7, 5.7], "optB88-vdW": [-0.08, 0.0, 5.8, 5.7, 5.7], "RPBE": [0.02, 0.02, 5.8, 5.7, 5.7]}, {"step": "H2* → 2 H*", "times": "5", "rev-vdW-DF2": [-0.98, 0.7, 3.0, 4.2, 4.9], "r²SCAN+rVV10": [-1.19, 0.66, 3.4, 4.5, 5.2], "optB88-vdW": [-1.0, 0.76, 2.4, 3.6, 4.5], "RPBE": [-0.97, 0.78, 2.2, 3.4, 4.3], "bonds_at_the_saddle": "H–H 0.95 Å", "log10_prefactor": 10.3}, {"step": "cyclo[CCHCHCHCHCH]* + H* → C6H6*", "times": "2", "rev-vdW-DF2": [0.31, 1.61, -3.4, -0.5, 1.5], "r²SCAN+rVV10": [0.42, 1.77, -5.1, -1.9, 0.3], "optB88-vdW": [0.4, 1.7, -4.4, -1.4, 0.8], "RPBE": [0.83, 1.71, -4.5, -1.4, 0.7], "bonds_at_the_saddle": "C–H 1.39 Å", "log10_prefactor": 13.6}, {"step": "C6H6* → C6H6(g)", "times": "2", "rev-vdW-DF2": [0.87, 0.87, 8.4, 9.9, 10.9], "r²SCAN+rVV10": [0.94, 0.94, 7.6, 9.2, 10.3], "optB88-vdW": [0.87, 0.87, 8.3, 9.8, 10.9], "RPBE": [-0.23, 0.0, 13.0, 13.1, 13.1], "log10_prefactor": 17.5}, {"step": "Cl* + H* → HCl*", "times": "8", "rev-vdW-DF2": [1.75, 1.96, -7.1, -3.6, -1.1], "r²SCAN+rVV10": [1.94, 2.19, -9.5, -5.5, -2.7], "optB88-vdW": [1.8, 2.05, -8.0, -4.3, -1.7], "RPBE": [1.74, 2.02, -7.7, -4.0, -1.5], "bonds_at_the_saddle": "Cl–H 1.47 Å", "log10_prefactor": 13.7}, {"step": "HCl* → HCl(g)", "times": "8", "rev-vdW-DF2": [0.27, 0.27, 11.5, 11.9, 12.1], "r²SCAN+rVV10": [0.29, 0.29, 11.3, 11.7, 12.0], "optB88-vdW": [0.3, 0.3, 11.2, 11.6, 11.9], "RPBE": [-0.01, 0.0, 13.0, 13.1, 13.1], "log10_prefactor": 14.2}, {"step": "Mo* → Mo(s)", "times": "2", "reaction_energy_eV": {"rev-vdW-DF2": -0.7, "r²SCAN+rVV10": -0.64, "optB88-vdW": -0.71, "RPBE": -0.48}}, {"step": "5/7 MoSi2(s) → 1/7 Mo5Si3(s) + Si*", "times": "6/5", "reaction_energy_eV": {"rev-vdW-DF2": 0.59, "optB88-vdW": 0.53, "RPBE": 0.58}}, {"step": "5/3 Mo(s) + Si* → 1/3 Mo5Si3(s)", "times": "6/5", "reaction_energy_eV": {"rev-vdW-DF2": -1.03, "r²SCAN+rVV10": -1.2, "optB88-vdW": -0.97, "RPBE": -1.04}}]}]}, "competing_reactions": {"fastest_steps_of_each_reactant_and_ligand": {"Mo(C6H6)2*": [{"step": "Mo(C6H6)2* → Mo(cyclo[CCHCHCHCHCH])(C6H6)* + H*", "values": "as above"}, {"step": "Mo(C6H6)2* → Mo(C6H6)2(g)", "rev-vdW-DF2": [1.04, 1.04, 6.9, 8.6, 9.8], "r²SCAN+rVV10": [1.11, 1.11, 6.2, 8.0, 9.2], "optB88-vdW": [1.15, 1.15, 5.8, 7.7, 8.9], "RPBE": [-0.18, 0.0, 13.0, 13.1, 13.1], "log10_prefactor": 17.8}, {"step": "Mo(C6H6)2* → Mo(C6H6)* + C6H6*", "note": "Its top isn't a converged saddle, but is held where a learned potential's was.", "rev-vdW-DF2": [-3.19, -8.3, -4.6, -1.9], "r²SCAN+rVV10": [-3.44, 2.14, -8.7, -4.9, -2.2], "optB88-vdW": [-3.04, 2.06, -7.8, -4.2, -1.6], "RPBE": [-2.7, 2.03, -7.5, -3.9, -1.4], "log10_prefactor": 14.0}], "SiCl4*": [{"step": "SiCl4* → SiCl4(g)", "rev-vdW-DF2": [0.41, 0.41, 12.0, 12.5, 12.9], "r²SCAN+rVV10": [0.42, 0.42, 11.8, 12.4, 12.8], "optB88-vdW": [0.52, 0.52, 10.8, 11.6, 12.1], "RPBE": [-0.23, 0.0, 13.0, 13.1, 13.1], "log10_prefactor": 16.1}, {"step": "SiCl4* → SiCl3* + Cl*", "values": "as above"}], "H2*": [{"step": "H2* → H2(g)", "values": "as above"}, {"step": "H2* → 2 H*", "values": "as above"}], "C6H6*": [{"step": "C6H6* → C6H6(g)", "values": "as above"}, {"step": "C6H6* → cyclo[CCHCHCHCHCH]* + H*", "rev-vdW-DF2": [-0.31, 1.3, 2.0, 4.3, 5.8], "r²SCAN+rVV10": [-0.42, 1.35, 1.5, 3.8, 5.4], "optB88-vdW": [-0.4, 1.31, 1.9, 4.1, 5.7], "RPBE": [-0.83, 0.88, 6.5, 7.9, 8.9], "bonds_at_the_saddle": "C–H 1.39 Å", "log10_prefactor": 15.7}]}, "the_precursor_alone": {"about": "One dose and purge of the precursor on the clean face at 400 °C, in rev-vdW-DF2's simulation.", "gases_given_off_less_taken_up_per_nm2": {"Mo(C6H6)2(g)": -2.3, "C6H6(g)": 2.2, "H2(g)": 1.2}, "left_on_each_nm2": {"Mo(cyclo[CCHCHCHCHCH])*": 2.4, "H*": 0.083, "cyclo[CCHCHCHCHCH]*": 0.078}, "one_of_its_routes": "Mo(C6H6)2(g) → Mo(cyclo[CCHCHCHCHCH])* + C6H6(g) + 1/2 H2(g)", "steps": [{"step": "Mo(C6H6)2(g) → Mo(C6H6)2*", "values": "as above"}, {"step": "Mo(C6H6)2* → Mo(cyclo[CCHCHCHCHCH])(C6H6)* + H*", "values": "as above"}, {"step": "Mo(cyclo[CCHCHCHCHCH])(C6H6)* → Mo(C6H6)* + cyclo[CCHCHCHCHCH]*", "values": "as above"}, {"step": "Mo(C6H6)* → Mo(cyclo[CCHCHCHCHCH])* + H*", "values": "as above"}, {"step": "cyclo[CCHCHCHCHCH]* + H* → C6H6*", "values": "as above"}, {"step": "C6H6* → C6H6(g)", "values": "as above"}, {"step": "2 H* → H2*", "times": "1/2", "values": "as above"}, {"step": "H2* → H2(g)", "times": "1/2", "values": "as above"}]}, "by_thermodynamics": {"about": "Each reactant's most favourable overall reaction by itself or with the film, whatever its rate, among the calculated solids and this network's gases, by rev-vdW-DF2's free energy at 300 °C.", "Mo(C6H6)2": {"reaction": "8/3 MoSi2(s) + Mo(C6H6)2(g) → 11/3 MoC(s) + 16/3 SiC(s) + 3 CH4(g)", "electronic energy, and free energy at 200, 300 and 400 °C with each gas at 1 bar, in eV": {"rev-vdW-DF2": [-5.93, -7.23, -7.42, -7.61], "r²SCAN+rVV10": [-6.38, -7.68, -7.87, -8.06], "optB88-vdW": [-6.71, -8.01, -8.2, -8.39], "RPBE": [-3.21, -4.51, -4.71, -4.9]}, "agreement": "The functionals agree on the sign at 300 °C, where they differ by up to 3.49 eV, or 50% of its mean size."}, "SiCl4": "none", "H2": "none"}, "decomposition_in_the_gas": {"method": "Single points in Gaussian bases in our DFT code, on PBE0-D3(BJ) structures, for the single steps that a search with the learned potential OrbMol-v2 found likeliest. Saddles have transition-state theory's rates, and bonds that break without one a ceiling, from rejoining at every collision. The rates are for 10 Pa of the vapour in 100 Pa of N2, and are forward ones alone, so less is lost where the products rejoin. Surfaces, chains and routes of several steps aren't counted, and can be far faster. Against 5 measured rates of silanes' and aluminium alkyls' eliminations at high pressure, the rates were off by a mean factor of 18.1 in ωB97M-V, 19.8 in PBE0-D3(BJ) and 86.0 in r²SCAN-D4. As free-energy barriers, in ωB97M-V, 8 differences between them of over 0.2 eV (0.68 on average) were 29% off, and 100% had the right sign. So ωB97M-V missed our pass mark (tenfold, with differences under 50% off and 85% right in sign). No transition metal's rate was checked, nor the slowing at low pressure. These rates aren't in the simulation.", "Mo(C6H6)2": {"fastest_at_400_°C": "Mo(C6H6)2 → Mo(C6H6) + C6H6", "doubts": ["Some of these results are doubtful; see the notes after them."], "log10 of a ceiling on the calculated channels' forward rate per second at 200, 300 and 400 °C": {"ωB97M-V": [-17.1, -10.8, -6.5], "PBE0-D3(BJ)": [-18.5, -12.0, -7.5], "r²SCAN-D4": [-19.0, -12.4, -7.8], "ωB97M(2)": [-22.4, -15.2, -10.2], "CCSD(T)": [-21.3, -14.3, -9.4]}, "notes_on_the_results": {"doubts": ["ωB97M-V's energy of Mo(C6H6)2 → Mo(C6H6) + C6H6 is 38 kJ/mol below CCSD(T)'s 370 (both electronic), so the main value is unsure."]}}, "SiCl4": {"fastest_at_400_°C": "SiCl4 → SiCl3 + Cl", "log10 of a ceiling on the calculated channels' forward rate per second at 200, 300 and 400 °C": {"ωB97M-V": [-33.7, -25.2, -19.3], "PBE0-D3(BJ)": [-31.8, -23.6, -18.0], "r²SCAN-D4": [-31.6, -23.5, -17.9], "ωB97M(2)": [-33.3, -24.9, -19.1], "CCSD(T)": [-32.7, -24.4, -18.6]}}, "H2": {"fastest_at_400_°C": "H2 → 2 H", "log10 of a ceiling on the calculated channels' forward rate per second at 200, 300 and 400 °C": {"ωB97M-V": [-39.8, -31.6, -25.8], "PBE0-D3(BJ)": [-38.0, -30.1, -24.5], "r²SCAN-D4": [-39.4, -31.3, -25.6], "ωB97M(2)": [-39.8, -31.6, -25.8], "CCSD(T)": [-40.2, -31.9, -26.1]}}}}, "simulated_growth": {"about": "Simulated every 25 °C. Growth is the metal's atoms a nm² in the last cycle, and counts from 0.15. It's unlimited, as in chemical vapour deposition, if it's over 30 or if a dose of the precursor by itself still deposits over a quarter as much after 200 to 1,900 s of it, on the shared steps, which lack any traps or routes that this cycle's add. That deposit may then still be changing, by tenfold or more. What one reactant deposits otherwise is named at about that share, and etching is a net loss of the metal. Such rates assume an endless supply of gas. Self-limited growth needn't be saturated, since the cycle may clear the residues that stop a reactant by itself. A window is where growth is self-limited, the metal's share of the deposit is within 9 at.% of the film's, the precursor doesn't go on depositing with its residues, and no foreign solid is named. One is named only if it's favoured at the end of every dose (in unlimited growth, of the precursor's), among the elements and the incomplete set of compounds, nearly all binary, that were calculated. The face also has to hold over one atom a nm² of each of its foreign elements, even if only in whole ligands, so a solid may be favoured within a window too. Of several, the one that gains most for each of its atoms is named, though another may be more stable. Where the cycles swing, and no solid passes that test in all of them, one that passes it in over half of them is named. All four functionals put every checked deposition from a halide, a carbonyl or RuO4 too far uphill, by about half of its enthalpy's mean size, so a lack of growth, or etching, may be false even where they agree.", "doubt": "Any metal from the precursor by itself grows at this compound face's rates, though it would soon cover the face, so such growth may be false. The precursor's carbon has no sink in the model's main runs, so any that stays shuts the face, and limits the growth by assumption. A lack of deposition by the precursor alone, or a window's upper end, is therefore no sign that it's stable. In the other limit, if its carbon can also become graphite with no barrier, which may be too easy, the precursor alone still stops up to 650 °C in rev-vdW-DF2. Other residues, or fragments that don't reach bare C, can still shut the face, so that is no sign of stability either. ", "rev-vdW-DF2": {"outcomes": {"50 to 200 °C": "no growth of MoSi2", "225 to 250 °C": "no growth of MoSi2, with solid SiC favoured", "275 to 300 °C": "no growth of MoSi2, with solid C favoured", "325 °C": "no growth of MoSi2, with solid SiC favoured", "350 to 425 °C": "no growth of MoSi2", "450 °C": "self-limited growth, with solid MoC favoured", "475 to 550 °C": "self-limited growth, off the film's composition, with solid MoC favoured", "575 to 600 °C": "self-limited growth, off the film's composition; a dose converts or removes nearly all of the main solid within reach, so the amounts may depend on that assumed depth", "625 to 650 °C": "self-limited growth, off the film's composition"}, "°C": [100, 150, 200, 250, 300, 350, 400], "Mo in a cycle": [0, 0, 0, 0, 0, 0.0077, 0.037], "Si in a cycle": [0, 0, 0, 0, 0, 0.015, 0.073], "Mo from the precursor alone, with no sink for its carbon": [0, 0, 0, 0, 0, 0, 0], "Mo from the precursor alone, if its residues can form solids, and its carbon graphite, with no barrier": [0, 0, 0, 0, 0, 0, 0], "C left in broken ligands by its first dose": [7.8, 7.8, 7.8, 7.7, 7.0, 8.1, 14], "at_400_°C_where_the_cycles_give_no_growth": {"left_on_each_nm2": {"Mo(cyclo[CCHCHCHCHCH])*": 2.9, "Cl*": 1.8, "H*": 0.091}, "most_limiting_step": "cyclo[CCHCHCHCHCH]* + H* → C6H6*, in the dose and purge of H2. Its barrier on the bare face is 1.61 eV. Made ten times faster both ways, it raises the growth a few cycles later from 0.037 to 0.18, the most of 11 tried that pile up no residue. Over the last 20 of 200 more cycles the mean growth is 0.11 with that haste, and 0.037 without."}}, "r²SCAN+rVV10": {"outcomes": {"50 to 525 °C": "no growth of MoSi2", "550 °C": "self-limited growth, with solid SiC favoured", "575 °C": "self-limited growth, off the film's composition, with solid C favoured", "600 to 650 °C": "self-limited growth, off the film's composition, with solid MoC favoured"}, "°C": [100, 150, 200, 250, 300, 350, 400], "Mo in a cycle": [0, 0, 0, 0, 0, 0, 0], "Si in a cycle": [0, 0, 0, 0, 0, 0, 0.0064], "Mo from the precursor alone, with no sink for its carbon": [0, 0, 0, 0, 0, 0.0071, 0], "Mo from the precursor alone, if its residues can form solids, and its carbon graphite, with no barrier": [0, 0, 0, 0, 0, 0.0071, 0], "where_the_layer_swings_from_cycle_to_cycle_so_that_the_last_ones'_mean_is_given": "450 to 550 °C", "C left in broken ligands by its first dose": [7.8, 7.8, 7.8, 7.8, 7.8, 7.5, 11], "at_400_°C_where_the_cycles_give_no_growth": {"left_on_each_nm2": {"Mo(cyclo[CCHCHCHCHCH])*": 3.0, "Cl*": 1.7, "H*": 0.65}, "most_limiting_step": "Cl* + H* → HCl*, in the dose and purge of H2. Its barrier on the bare face is 2.19 eV. Made ten times faster both ways, it raises the growth a few cycles later from 0.0032 to 0.012, the most of 9 tried that pile up no residue. Over the last 20 of 200 more cycles the mean growth is 0.013 with that haste, and 0.0032 without."}}, "optB88-vdW": {"outcomes": {"50 to 175 °C": "no growth of MoSi2", "200 to 350 °C": "no growth of MoSi2, with solid SiC favoured", "375 °C": "no growth of MoSi2, with solid C favoured", "400 °C": "no growth of MoSi2, with solid MoC favoured", "425 to 475 °C": "self-limited growth, off the film's composition, with solid MoC favoured", "500 °C": "self-limited growth, off the film's composition, with solid Mo2C favoured", "525 to 625 °C": "self-limited growth, off the film's composition", "650 °C": "self-limited growth, off the film's composition; the precursor by itself deposits more if its residues can form Mo2C"}, "°C": [100, 150, 200, 250, 300, 350, 400], "Mo in a cycle": [0, 0, 0, 0, 0, 0.013, 0.074], "Si in a cycle": [0, 0, 0, 0, 0, 0.0089, 0.044], "Mo from the precursor alone, with no sink for its carbon": [0, 0, 0, 0, 0, 0, 0], "Mo from the precursor alone, if its residues can form solids, and its carbon graphite, with no barrier": [0, 0, 0, 0, 0, 0, 0], "still_changing_in_the_last_cycle": "375 °C", "earlier_cycles_that_did_grow_where_the_last_doesn't,_if_ten_or_more": {"400 °C": 27}, "C left in broken ligands by its first dose": [7.8, 7.8, 7.8, 7.8, 7.9, 9.3, 15], "at_400_°C_where_the_cycles_give_no_growth": {"left_on_each_nm2": {"Mo(cyclo[CCHCHCHCHCH])*": 2.9, "Cl*": 2.5, "H*": 0.27, "MoCl*": 0.13}, "most_limiting_step": "Cl* + H* → HCl*, in the dose and purge of H2. Its barrier on the bare face is 2.05 eV. Made ten times faster both ways, it raises the growth a few cycles later from 0.074 to 0.26, the most of 12 tried that pile up no residue. Over the last 20 of 200 more cycles the mean growth is 0.3 with that haste, and 0.074 without."}}, "RPBE": {"outcomes": {"50 to 650 °C": "no growth of MoSi2"}, "°C": [100, 150, 200, 250, 300, 350, 400], "Mo in a cycle": [0, 0, 0, 0, 0, 0, 0], "Si in a cycle": [0, 0, 0, 0, 0, 0, 0], "Mo from the precursor alone, with no sink for its carbon": [0, 0, 0, 0, 0, 0, 0], "Mo from the precursor alone, if its residues can form solids, and its carbon graphite, with no barrier": [0, 0, 0, 0, 0, 0, 0], "C left in broken ligands by its first dose": [0, 0, 0, 0, 0, 0, 0], "at_400_°C_where_the_cycles_give_no_growth": {"left_on_each_nm2": {"H*": 0.22}, "most_limiting_step": "Mo(C6H6)2* → Mo(cyclo[CCHCHCHCHCH])(C6H6)* + H*, in the dose and purge of Mo(C6H6)2. Its barrier on the bare face is 0.61 eV. Made ten times faster both ways, it raises the growth a few cycles later from 1.3e-05 to 0.00013, the most of 9 tried that pile up no residue. Over the last 20 of 200 more cycles the mean growth is 0.00013 with that haste, and 1.3e-05 without."}}, "rev-vdW-DF2, if every adsorbate crowds every other": {"50 to 175 °C": "no growth of MoSi2", "200 to 300 °C": "no growth of MoSi2, with solid SiC favoured", "325 to 575 °C": "no growth of MoSi2, with solid C favoured", "600 °C": "no growth of MoSi2, with solid MoC favoured", "625 °C": "self-limited growth, off the film's composition, with solid MoC favoured", "650 °C": "self-limited growth, off the film's composition"}, "rev-vdW-DF2, if a metal atom can join or leave the film with one halogen, as at a kink": {"50 to 200 °C": "no growth of MoSi2", "225 to 250 °C": "no growth of MoSi2, with solid SiC favoured", "275 to 300 °C": "no growth of MoSi2, with solid C favoured", "325 °C": "no growth of MoSi2, with solid SiC favoured", "350 to 425 °C": "no growth of MoSi2", "450 °C": "self-limited growth, with solid MoC favoured", "475 to 550 °C": "self-limited growth, off the film's composition, with solid MoC favoured", "575 to 600 °C": "self-limited growth, off the film's composition; a dose converts or removes nearly all of the main solid within reach, so the amounts may depend on that assumed depth", "625 to 650 °C": "self-limited growth, off the film's composition"}}, "one_simulated_cycle": {"about": "Cycle 100 of rev-vdW-DF2's simulation at 450 °C, on each nm². Only the largest amounts are given.", "doses": [{"dose": "Mo(C6H6)2", "gases_given_off_less_taken_up": {"Mo(C6H6)2(g)": -0.16, "H2(g)": 0.15, "HCl(g)": 0.018}, "left_after_its_purge": {"Mo(cyclo[CCHCHCHCHCH])*": 3.0, "Cl*": 1.0}, "change_in_solids": {"MoSi2(s)": 0.069, "Mo5Si3(s)": -0.046}}, {"dose": "SiCl4", "gases_given_off_less_taken_up": {"SiCl4(g)": -0.27, "HCl(g)": 0.006}, "left_after_its_purge": {"Mo(cyclo[CCHCHCHCHCH])*": 3.0, "Cl*": 2.1}, "change_in_solids": {"MoSi2(s)": 0.2, "Mo5Si3(s)": -0.041}}, {"dose": "H2", "gases_given_off_less_taken_up": {"HCl(g)": 1.1, "H2(g)": -0.7, "C6H6(g)": 0.32}, "left_after_its_purge": {"Mo(cyclo[CCHCHCHCHCH])*": 2.7, "Cl*": 1.0}, "change_in_solids": {"MoSi2(s)": -0.14, "Mo5Si3(s)": 0.094}}]}, "simulated_window_up_to_400_°C": {"rev-vdW-DF2": "none", "r²SCAN+rVV10": "none", "optB88-vdW": "none", "RPBE": "none", "agreement": "No functional has one.", "rev-vdW-DF2, if every adsorbate crowds every other": "none", "rev-vdW-DF2, if a metal atom can join or leave the film with one halogen, as at a kink": "none"}}